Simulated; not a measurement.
{"step": "TaBr* → Ta* + Br*", "covered_by": "C*, 13 in the cell, or 9.3 a nm²", "face": "Al₃Ta(110)", "about": "Part of a network of reactions for the thermal atomic layer deposition of Al3Ta on itself. The slab was cut from the crystal at rev-vdW-DF2's lattice (a = 3.846, c = 8.550 Å), and is 8.1 Å thick, with its lowest 57% of atoms held and Al outermost. In rev-vdW-DF2 it had the lowest surface energy of 23 endings of 9 low-index faces that aren't polar, each in its smallest cell, at chemical potentials midway between those of the film's equilibria with its two neighbouring solids. In rev-vdW-DF2's tests of this slab with Cl, CO and an adatom, a finer k-mesh than the energies' moved an energy of adsorption by up to 0.01 eV (0.7%), a wider cell (where the site was the same) by 0.01 eV (0.6%), and more held layers by 0.04 eV (2.3%), where the percentages are of those energies' mean size.", "method": "Plane-wave PAW DFT in our DFT code. rev-vdW-DF2 made the structures and vibrations, from starts that learned potentials proposed, and r²SCAN+rVV10, optB88-vdW and RPBE are single points on those structures. optB88-vdW is close kin to rev-vdW-DF2, so their agreement shows little. RPBE has no dispersion, so it binds large fragments too weakly, to the slab and to each other. A star marks what is adsorbed. Energies are electronic, with no zero-point energy unless they say so. PET-MAD ran with D3 dispersion. The slab is Al66Ta18, with its lowest 48 atoms held, in a cell of 1.40 nm² by 25 Å, with a dipole correction. Its k-mesh is 2×2 shifted for structures and 3×3 for energies, which are extrapolated from a Gaussian smearing of 0.2 eV. Each energy had a search for lower electronic states. rev-vdW-DF2's also tested for a magnet, and the other methods have spin only where it found one. In a bond or a structure the slab's atoms are marked (s) and the layer's (l), and z is from the slab's highest atom under the layer alone. Atoms count as bonded within 1.22 times the sum of their covalent radii plus 0.1 Å, and hollows of different stacking aren't told apart. Wavenumbers are with the slab held still, so by the reduced mass the stretch of a bond to one of its atoms is too low, by up to about half where that atom is much the lighter. The layer is held still too, so the stretch of a heavy atom's bond to one of its light atoms can be several times too low. The layer's copies are spectators, and whatever the equation names is added to them. Every structure has that same count, which stay whole on the slab but are arranged anew, and its energy is taken against the layer alone, as its own search arranged it, which needn't be the lowest way. What is added can squeeze the spectators into the rest of a small cell, which can cost more than on a wide face at this coverage. Only a metal atom that is added, bare or in a complex, may bond to spectators, and not if one of its ligands is their like. Any other bond to one counts as another species, and so as another step. Whether such a layer would form, or last at a process's temperature, isn't tested here. Each reactant and product is at its lowest found, in a cell of its own with the whole layer.", "the_layer_alone_in_rev-vdW-DF2": {"copies_by_their_bonds": {"C to 4 Al and 1 Ta": 7, "C to 3 Al and 1 Ta": 4, "C to 5 Al and 2 Ta": 1, "C to 4 Al and 2 Ta": 1}, "copies_under_a_slab_atom": 6, "it_rebuilds_the_face": "It moves atoms of the slab by up to about 1.7 Å."}, "search": "The learned potential PET-MAD began 18 scans and 40 guesses with the bonds half made, tried tops in 64 further arrangements of the spectators, and refined the lowest. Another search began from a low pose of TaBr* that DFT had relaxed. DFT tried only the lowest few paths, and a lower one may exist. Moves between sites, of the spectators too, are taken to be faster than the step.", "known_errors": ["Against 15 barriers of small molecules on Ru, Rh, Ir and NiAl, derived from measurements (three are those of functionals that match molecular beams, one of them RPBE), the mean absolute error was 0.41 eV (46% of the mean size) in rev-vdW-DF2, 0.50 (55%) in r²SCAN+rVV10, 0.35 (39%) in optB88-vdW and 0.16 (18%) in RPBE. On average rev-vdW-DF2 put the 7 from the gas 0.56 eV (77%) too low, the 5 splittings on the surface 0.29 eV (31%) too low and the 3 recombinations 0.28 eV (22%) too high. In rev-vdW-DF2, 29 differences between them of over 0.2 eV (0.87 on average) were 58% off, and 86% had the right sign. So rev-vdW-DF2 missed our pass mark (0.2 eV and 25%, with differences under 50% off and 85% right in sign). RPBE met it. Trends between faces are barely tested. No measured case had a halogen, a precursor or a large ligand, or was on Mo or a silicide.", "In all 26 whole reactions that were checked against tabulated enthalpies (of metal halides, carbonyls and RuO₄), all four methods put the way from the gaseous precursor to the film too far uphill, by a mean 1.6 to 1.9 eV a molecule (47% to 57% of the mean size). Their spread doesn't show this error, and how it's shared among the steps is unknown.", "That check is of clean faces. Among spectators only two values were checked, water's binding among O on Ru and CO's barrier to burning among O on Rh (with 0.44 of a layer, against the measured 0.5), and the mean absolute error was 0.18 eV (20% of the mean size) in rev-vdW-DF2, 0.33 (37%) in r²SCAN+rVV10, 0.18 (21%) in optB88-vdW and 0.27 (30%) in RPBE. These are too few for a pass.", "A lower arrangement may exist. A fragment that is no step's reactant has seldom had such a start.", "Of 161 random states and tops on covered faces, a search twice as long from another seed found one lower by over 0.1 eV for 29 (18%), by 1.12 eV at most, and only a higher one for 25. It found one for 1 of the 2 that had none.", "In 14 random cases with no spin in the narrower cells, VASP's r²SCAN+rVV10 gave the saddles' heights over their two ends within 0.008 eV of this program's on average (1.0% of their mean size), and 0.04 eV at worst."], "outcome": "The top is a saddle that was converged on DFT's forces, with a negative curvature along its mode. DFT relaxations from its two sides gave the structures before and after it. Those could stop at 0.05 eV/Å, so either may be a shelf and no true minimum.", "top_above_the_reactants_eV": {"covered": {"rev-vdW-DF2": 1.42, "r²SCAN+rVV10": 1.52, "optB88-vdW": 1.39, "RPBE": 1.34, "range": "0.18 eV, 13% of their mean size (0.13 eV without RPBE)"}, "clean": {"rev-vdW-DF2": 0.88, "r²SCAN+rVV10": 1.14, "optB88-vdW": 0.86, "RPBE": 0.98}}, "top_above_the_products_eV": {"covered": {"rev-vdW-DF2": 1.47, "r²SCAN+rVV10": 1.66, "optB88-vdW": 1.34, "RPBE": 1.05, "range": "0.61 eV, 44% of their mean size (0.32 eV without RPBE)"}, "clean": {"rev-vdW-DF2": 0.17, "r²SCAN+rVV10": 0.17, "optB88-vdW": 0.15, "RPBE": 0.15}}, "reaction_energy_eV": {"covered": {"rev-vdW-DF2": -0.05, "r²SCAN+rVV10": -0.14, "optB88-vdW": 0.05, "RPBE": 0.29, "range": "0.43 eV, 325% of their mean size (0.19 eV without RPBE)", "signs": "differ"}, "clean": {"rev-vdW-DF2": 0.7, "r²SCAN+rVV10": 0.97, "optB88-vdW": 0.71, "RPBE": 0.83}}, "rise_of_the_top_from_the_clean_face_eV": {"rev-vdW-DF2": -1.94, "r²SCAN+rVV10": -2.35, "optB88-vdW": -1.89, "RPBE": -2.32, "range": "0.46 eV, 22% of their mean size (0.46 eV without RPBE)", "signs": "agree"}, "rates": {"about": "By transition-state theory, at kT/h over the highest in free energy of the top and the two sides, with no tunnelling, diffusion or count of equivalent paths. Where two fragments meet, a constant is per site, and is to be multiplied by both coverages. The adsorbate's atoms vibrate harmonically on a rigid slab, with imaginary modes and those under 50 cm⁻¹ raised to that, which understates the entropy of what is loosely bound. They leave out the layer's own vibrations and the entropy of its arrangements.", "°C": [200, 300, 400], "forward": {"rev-vdW-DF2_zero_point_change_to_the_top_eV": -0.01, "rev-vdW-DF2_prefactor_over_the_top_at_300_°C_per_s": "1.7e+12", "log10_rate_constant_per_s": {"rev-vdW-DF2": [-2.9, -0.2, 1.6], "r²SCAN+rVV10": [-3.9, -1.1, 0.9], "optB88-vdW": [-2.5, 0.1, 1.9], "RPBE": [-2.0, 0.5, 2.3], "range": [1.9, 1.6, 1.4], "range_without_RPBE": [1.4, 1.2, 1.0]}}, "backward": {"rev-vdW-DF2_zero_point_change_to_the_top_eV": 0.0, "rev-vdW-DF2_prefactor_over_the_top_at_300_°C_per_s": "1.6e+12", "log10_rate_constant_per_s": {"rev-vdW-DF2": [-3.5, -0.7, 1.2], "r²SCAN+rVV10": [-5.5, -2.4, -0.2], "optB88-vdW": [-2.1, 0.4, 2.2], "RPBE": [1.1, 3.0, 4.4], "range": [6.6, 5.4, 4.6], "range_without_RPBE": [3.4, 2.8, 2.4]}}}, "in_rev-vdW-DF2": {"apart": {"TaBr*": "Ta to 4 Al and 1 Ta; Ta to a spectator's C (×3)", "Ta*": "Ta to 6 Al and 1 Ta; Ta to a spectator's C (×4)", "Br*": "Br to 2 Al"}, "along_the_path": {"before": {"eV_against_the_top_on_the_structures_mesh": -1.43, "parting_Ta1–Br2_Å": 2.5, "bonded": "Ta to 4 Al and 1 Ta; Ta to a spectator's C (×3)"}, "top": {"eV_against_the_top_on_the_structures_mesh": 0.0, "parting_Ta1–Br2_Å": 4.05, "bonded": "Ta to 5 Al and 1 Ta; Br to 1 Al; Ta to a spectator's C (×3)"}, "after": {"eV_against_the_top_on_the_structures_mesh": -1.4, "parting_Ta1–Br2_Å": 6.49, "bonded": "Ta to 5 Al and 1 Ta; Br to 1 Al and 1 Ta; Ta to a spectator's C (×3)"}}, "at_the_top": {"bonds_to_the_slab_Å": {"Ta1–Al(s)": [2.82, 2.89, 2.92, 3.02, 3.21], "Ta1–Ta(s)": [2.9], "Br2–Al(s)": [2.37]}, "bader_charge_e": 0.66, "bader_charges_e": {"Ta1": 1.43, "Br2": -0.78}, "work_function_eV": {"the_layer_alone": 3.86, "with_it": 4.7}, "wavenumbers_cm-1": "28i 38 151 165 172 177", "to_the_nearest_spectators_Å": ["Ta1–C(l) 1.99", "Ta1–C(l) 2.02", "Ta1–C(l) 2.10"], "structure_Å": "Ta1 0.00 0.00 -0.14; Br2 1.76 -2.55 2.48; Ta(s) -1.33 0.45 -2.68; Al(s) -0.81 -2.94 -1.17; Al(s) 1.52 0.23 -2.50; Al(s) 1.68 -2.49 0.11; Al(s) 2.88 0.20 -0.15; Al(s) -0.39 2.77 -0.96; C(l) 1.30 1.50 -0.27; C(l) -1.58 1.12 -0.71; C(l) 0.03 -1.17 -1.88"}}, "notes_on_the_results": {"doubts": ["TaBr*, with the layer, moves an atom of the slab by about 2.29 Å, so it doesn't simply lie on the face as that was cut.", "In rev-vdW-DF2 1 of 4 starts of TaBr* didn't stay as they were. The lowest of those moved an atom of the surface by 2.3 Å, 0.13 eV above the given state.", "Ta*, with the layer, moves an atom of the slab by about 1.8 Å, so it doesn't simply lie on the face as that was cut.", "Br*, with the layer, moves an atom of the slab by about 1.76 Å, so it doesn't simply lie on the face as that was cut.", "The top, with the layer, moves an atom of the slab by about 2.3 Å, so it doesn't simply lie on the face as that was cut."]}, "run_times": ["a search for a fragment's layers with the learned potential PET-MAD (102 atoms): 2,537 s on 16 vCPUs (AMD EPYC).", "anneals by molecular dynamics, and relaxations with a learned potential, and not DFT (97 atoms): 112 s on one shared H100.", "relaxations with a learned potential, and not DFT (97 atoms): 2 s on one shared H100.", "rev-vdW-DF2 relaxation of a slab in our DFT code, 5 runs (97 atoms): 92 to 288 s each on 16 vCPUs (AMD EPYC, Intel Xeon).", "rev-vdW-DF2 single point on a slab in our DFT code, with a search for lower electronic states, 4 runs (97 to 99 atoms): 45 to 828 s each on 16 vCPUs (AMD EPYC, Intel Xeon).", "a search for a fragment's poses with the learned potential PET-MAD (86 atoms): 120 s on 16 vCPUs (AMD EPYC).", "a search for a step's saddles with the learned potential PET-MAD, 3 runs (86 to 99 atoms): 835 to 2,089 s each on 16 vCPUs (AMD EPYC, Intel Xeon).", "a search for a fragment's poses among spectators with the learned potential PET-MAD (99 atoms): 1,178 s on 16 vCPUs (AMD EPYC).", "rev-vdW-DF2 search for a saddle and its ends in our DFT code, with the learned potential PET-MAD choosing the steps, 2 runs (99 atoms): 728 to 1,155 s each on 16 vCPUs (AMD EPYC).", "r²SCAN+rVV10 single point on a slab in our DFT code, with a search for lower electronic states, 2 runs (97 to 99 atoms): 135 to 309 s each on 16 vCPUs (AMD EPYC, Intel Xeon).", "optB88-vdW single point on a slab in our DFT code, with a search for lower electronic states, 2 runs (97 to 99 atoms): 40 to 51 s each on 16 vCPUs (AMD EPYC, Intel Xeon).", "RPBE single point on a slab in our DFT code, with a search for lower electronic states, 2 runs (97 to 99 atoms): 40 to 43 s each on 16 vCPUs (AMD EPYC).", "rev-vdW-DF2 force constants of an adsorbate by finite differences in our DFT code (99 atoms): 422 s on 16 vCPUs (Intel Xeon)."]}